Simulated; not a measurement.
{"reaction": "BiF → Bi + F", "what": "Loss of F from bismuth monofluoride as a radical, in the gas", "about": "Each species is calculated as one uncharged molecule in vacuum, in its lowest form found, whatever its form in a real solid, liquid or vapour. Molecules are chosen to fill series, and some have never been made.", "series": ["Loss of F from MF as a radical, in the gas", "Loss of X from BiX as a radical, in the gas", "Loss of F from BiFₙ as a radical, in the gas"], "method": {"program": "The DFT code, in Gaussian basis sets, with all electrons and scalar relativity (X2C).", "structures": "Shapes, conformers and spins were searched with the learned potential OrbMol-v2. The lowest few of each spin were then relaxed in PBE0-D3(BJ), which also gave the harmonic vibrations. That used x2c-TZVPPall on C and H, and the energies' basis on other atoms.", "energies": "Single points on those structures, each with a search for lower electronic states, in x2c-TZVPPall (quadruple zeta from K on) with added diffuse functions, and with no counterpoise correction. Open shells are unrestricted, and so is a singlet where that lowers it. Each species has the spin that is lowest in ωB97M-V, which is the main method. ωB97M(2) is a double hybrid.", "CCSD(T)": "On restricted Hartree–Fock orbitals, in x2c-TZVPPall, plus MP2's change on going to x2c-QZVPPall with added diffuse functions. Hf to Hg instead have cc-pwCVTZ-PP and cc-pwCVQZ-PP, with core potentials. The valence is correlated, with any shells just under it, and the rest is frozen. It isn't extrapolated to a complete basis.", "thermal_terms": "An ideal gas at 1 bar, of rigid rotors with PBE0-D3(BJ)'s unscaled harmonic vibrations. The entropy of modes under about 100 cm⁻¹ is damped by Grimme's formula. Only one conformer counts, so entropies and free energies of floppy molecules are rough. All the methods share these terms, and the spin–orbit shift.", "charges_and_bond_orders": "Intrinsic charges and spin populations come from the DFT code's own form of intrinsic atomic orbitals, and bond orders are Wiberg–Mayer indices in similar orbitals.", "spin_orbit_coupling": "Its shift is that of self-consistent two-component PBE0, in a triple-zeta basis with spin–orbit core potentials on heavy atoms. A light degenerate radical has its first-order lowering instead, and a free F, Cl or Br atom has its hydride's shift plus that lowering (an atom's from the DFT code's built-in PBE atom)."}, "check_against_measurements": "This reaction counts as unchecked, as the check had too few cases like it. On 36 measured main-group bond enthalpies (nearly all to H, halogens or alkyls, and none of them to Ga or In), ωB97M-V is off by a mean of 10 kJ/mol (3.1%), and passes the marks that were set beforehand.", "check_of_the_search": "Of 139 random reactions that were searched again, with 2.5 times the effort and other random starts, 0 of 263 species and 2 of 32 saddles came out over 4 kJ/mol lower. The largest fall in a barrier was 41 kJ/mol (13%). The reaction enthalpies moved by a mean of 0.1 kJ/mol (0.04%). That leaves out 1 whose repeat hadn't ended.", "doubts": ["BiF has a degenerate ground state, whose spin–orbit lowering (about 32 kJ/mol to first order) is treated only roughly, and may be missed in part or wholly. Every method shares that error."], "products_less_reactants": {"enthalpy_at_298_K_kJ_per_mol": {"ωB97M-V": 380.4, "PBE0-D3(BJ)": 372.2, "r²SCAN-D4": 383.7, "ωB97M(2)": 375.7, "CCSD(T)": 365.1}, "agreement": "The 5 values agree on its sign. They span 19 kJ/mol, or 5% of ωB97M-V's.", "its_parts_kJ_per_mol": {"ωB97M-V electronic energy": 385.4, "spin–orbit shift": -5.1, "PBE0-D3(BJ) zero-point energy": -3.3, "heating to 298 K": 3.5}, "PBE0-D3(BJ)_entropy_at_298_K_J_per_mol_K": 102, "ωB97M-V_Gibbs_energy_at_1_bar_kJ_per_mol": {"298 K": 350, "500 K": 329, "700 K": 307}, "D3(BJ)_dispersion's_part_of_PBE0's_value_kJ_per_mol": 1.3}, "the_broken_bond_in_PBE0-D3(BJ)": {"ligand": "F", "distances_Å": {"Bi–F": 2.021}, "bond_order": 0.7, "relaxed_force_constant_N_per_m": 317, "ligand's_intrinsic_charge_e": -0.59, "ligand's_Bader_charge_e": -0.69, "electronic_energy_to_part_the_unrelaxed_fragments_kJ_per_mol": 376, "their_relaxation_afterwards_kJ_per_mol": {"the rest": 0, "the ligand": 0}}, "ceilings_on_the_rate": {"method": "A rough ceiling, as no path was searched: the equilibrium constant, times the rate at which the two products would rejoin if every collision of hard spheres 5 Å across did so, and at most kT/h. A barrier to rejoining, a change of spin or the need to line up makes the real rate lower, perhaps by powers of ten. It's the forward rate alone, in the high-pressure limit, so a small molecule at a reactor's pressure can be far slower, and a surface far faster. The rates aren't checked against measurements, and an error of 10 kJ/mol changes one 8-fold at 300 °C. The methods share their entropies, whose error can be tenfold too, and isn't in the spread.", "200 °C": {"log10_of_the_rate_per_s": {"ωB97M-V": -26.7, "PBE0-D3(BJ)": -25.7, "r²SCAN-D4": -27.0, "ωB97M(2)": -26.1, "CCSD(T)": -25.0}, "spread_across_methods_in_powers_of_ten": 2.0, "in_ωB97M-V": {"set_by": "the products' parting", "ΔH_kJ_per_mol": 382, "log10_of_the_prefactor_of_exp(−ΔH/RT)_per_s": 15.5}}, "300 °C": {"log10_of_the_rate_per_s": {"ωB97M-V": -19.3, "PBE0-D3(BJ)": -18.6, "r²SCAN-D4": -19.6, "ωB97M(2)": -18.9, "CCSD(T)": -17.9}, "spread_across_methods_in_powers_of_ten": 1.7, "in_ωB97M-V": {"set_by": "the products' parting", "ΔH_kJ_per_mol": 383, "log10_of_the_prefactor_of_exp(−ΔH/RT)_per_s": 15.5}}, "400 °C": {"log10_of_the_rate_per_s": {"ωB97M-V": -14.2, "PBE0-D3(BJ)": -13.5, "r²SCAN-D4": -14.4, "ωB97M(2)": -13.8, "CCSD(T)": -13.0}, "spread_across_methods_in_powers_of_ten": 1.4, "in_ωB97M-V": {"set_by": "the products' parting", "ΔH_kJ_per_mol": 383, "log10_of_the_prefactor_of_exp(−ΔH/RT)_per_s": 15.5}}}, "species": [{"species": "BiF", "name": "bismuth monofluoride", "formula": "BiF", "spin": "triplet", "⟨S²⟩_in_ωB97M-V": 2.004, "spins_tried": ["singlet", "triplet"], "starts_relaxed": {"by the learned potential": 18, "by DFT, until clearly higher": 2}, "in_PBE0-D3(BJ)": {"bonds_to_the_centre": [{"ligand": "F", "count": 1, "distances_Å": {"Bi–F": 2.021}, "bond_order": 0.7, "relaxed_force_constant_N_per_m": 317, "ligand's_intrinsic_charge_e": -0.59}], "centre's_charge_e": {"intrinsic": 0.59, "Bader": 0.69}, "centre's_intrinsic_spin_population": 1.93, "dipole_moment_D": 3.1, "highest_filled_level_eV": -6.22, "orbital_gap_eV": 3.43, "zero_point_energy_kJ_per_mol": 3.3, "entropy_at_298_K_J_per_mol_K": 243, "strongest_harmonic_infrared_bands_[cm⁻¹,km/mol]": [[556, 90]], "atoms_Å": "Bi 0.000 0.000 0.000; F 1.492 -0.187 -1.350"}}, {"species": "Bi", "name": "bismuth atom", "formula": "Bi", "spin": "quartet", "⟨S²⟩_in_ωB97M-V": 3.753, "spins_tried": ["doublet", "quartet"], "electronic_energies_of_other_low_spins_over_this_one_kJ_per_mol": {"broken-symmetry doublet (a mixture of spins, with ⟨S²⟩ = 1.76 in ωB97M-V)": {"ωB97M-V": 48.9, "PBE0-D3(BJ)": 59.1, "r²SCAN-D4": 55.4, "ωB97M(2)": 59.0}}, "in_PBE0-D3(BJ)": {"centre's_intrinsic_spin_population": 3.0, "dipole_moment_D": 0.0, "highest_filled_level_eV": -6.21, "orbital_gap_eV": 3.74, "zero_point_energy_kJ_per_mol": 0.0, "entropy_at_298_K_J_per_mol_K": 187, "atoms_Å": "Bi 0.000 0.000 0.000"}}, {"species": "F", "name": "fluorine atom", "formula": "F", "smiles": "[F]", "spin": "doublet", "⟨S²⟩_in_ωB97M-V": 0.752}], "run_times": ["search over shapes, conformers and spins, with the learned potential OrbMol-v2 (2 atoms): 15 s on 4 vCPUs (AMD EPYC).", "PBE0-D3(BJ) relaxations and vibrations, in the DFT code, 3 runs (1 to 2 atoms): 4 to 55 s each on 4 vCPUs (AMD EPYC).", "single points in four functionals, with PBE0's charges and bond orders, in the DFT code, 4 runs (1 to 2 atoms): 3 to 47 s each on 4 vCPUs (AMD EPYC).", "PBE0 single points without and with spin–orbit coupling, in the DFT code, 3 runs (1 to 2 atoms): 3 to 9 s each on 4 vCPUs (AMD EPYC).", "CCSD(T) in a triple-zeta basis, and MP2 in a quadruple-zeta one, in the DFT code, 3 runs (1 to 2 atoms): 4 to 12 s each on 4 vCPUs (AMD EPYC).", "PBE0-D3(BJ) single points of the two unrelaxed fragments, in the DFT code (1 atoms): 6 s on 4 vCPUs (AMD EPYC)."]}